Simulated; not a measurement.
{"formula": "BaNdGaO4", "space_group": "P2_12_12_1", "property": "point defect", "of": {"defect": "Mg on Nd's site"}, "method": {"name": "HSE06 supercell at one k-point, with the atoms held where r²SCAN left them after a search in PBEsol, and corrected for its size", "program": "VASP 6.6.1, with our DFT code for the band gap and the permittivities, and pydefect 0.10.1 for the correction"}, "notes": ["Charges from +3 to −1 were calculated, in a supercell of 112 atoms whose images lie 12.2 Å apart. There, at one mean-value k-point, away from Γ, VASP relaxed 17 defect structures with PBEsol, and then, with r²SCAN, the best at each charge that the defect held. A relaxation stops, often at its first step in the second functional, once it is predicted to gain under 4 meV more in the first or 8 meV in the second, and that gain is counted. One that runs out of steps may have up to 50 meV left. The size correction (after Kumagai and Oba) uses a static permittivity of 17.2 to 19.2 by axis.", "This Mg has no valence electron left to give once the defect's charge is −1, so at +1 the further holes are on the host's atoms. Only the nearest neighbours are listed, so longer bonds may be left out.", "The remaining notes are on the crystal's structure and ground state.", "Nd is calculated as trivalent, with its 4f electrons held in the core, so their moment and levels are left out. Its PAW file is pslibrary's, regenerated with an added f projector that was set by agreement with VASP.", "The gap in r²SCAN is usually too narrow, but the 4f levels that are left out, above all Pr's and Tb's, can really lie inside a wide gap, and make the real one narrower still."], "caution": "Some of these results are doubtful; see the notes after them.", "structure": {"cell": {"a": 5.861, "b": 7.113, "c": 9.942}, "sites": [["Ba", "4a", 0.0058, 0.0797, 0.4211], ["Nd", "4a", 0.0136, 0.2476, 0.7996], ["Ga", "4a", 0.0134, 0.5347, 0.4172], ["O", "4a", 0.0009, 0.9017, 0.9227], ["O", "4a", 0.1648, 0.7504, 0.4707], ["O", "4a", 0.2436, 0.4469, 0.3036], ["O", "4a", 0.2445, 0.9859, 0.183]], "relaxed_in": "r²SCAN", "starting_structure": "a measured one from the Crystallography Open Database"}, "values": {"host_band_gap_eV": 5.47, "stable_charges": [2, 1, -1], "transition_levels": [{"charges": "+2/+1", "above_valence_band_eV": 0.53, "below_conduction_band_eV": 4.95}, {"charges": "+1/-1", "above_valence_band_eV": 1.04, "below_conduction_band_eV": 4.43}]}, "ground_state": {"method": "r²SCAN", "program": "our DFT code", "energy_above_hull_meV_per_atom": 0, "magnetic_order_without_4f_moments": "none"}, "notes_on_the_results": {"notes": ["VASP then ran HSE06 on four of the defect's structures and on the perfect cell, with the atoms held. Those are the states that were stable in r²SCAN or might become so, and the hybrid hasn't tested any other charge. The valence-band top is the perfect cell's highest level, moved by r²SCAN's step from its k-point to the true top, and the gap of 5.5 eV is HSE06's by our DFT code. The 4f electrons of Nd are held in the core, so any band edge, level or trapping that they would bring is left out.", "As the Fermi level rises through the gap, the defect's charge goes from +2 to +1, then −1. (+2/+1) lies 0.53 eV above the valence-band top and 4.95 eV below the conduction-band bottom. (+1/−1) lies 1.04 eV above the valence-band top and 4.43 eV below the conduction-band bottom. It takes more than one electron at once (negative U), and there the charge 0 lies 0.10 eV higher.", "Counting from the valence-band top, the study from r²SCAN's energies, in the same gap, has (+2/0) at 0.77 eV; (0/−1) at 1.10 eV.", "At a charge of −1, it has 5 O at 2.02 to 2.50 Å, where Nd had 8 O at 2.34 to 2.75 Å (of which 3 O are now 2.95 to 3.29 Å away), and lies 0.5 Å off the site. At a charge of +1, it has 6 O at 2.03 to 2.72 Å, where Nd had 8 O at 2.34 to 2.75 Å (of which 2 O are now 2.98 to 3.63 Å away), and lies 0.6 Å off the site, and one O atom has moved 1.6 Å off its site, and two O have formed a bond of 1.51 Å. At a charge of +2, with one unpaired electron and 74% of the atoms' spin on two O, it has 7 O at 2.02 to 2.66 Å, where Nd had 8 O at 2.34 to 2.75 Å (of which 1 O is now 3.48 Å away), and lies 0.7 Å off the site, and one O atom has moved 1.7 Å off its site, and two O have formed a bond of 1.42 Å.", "At a charge of +2, HSE06 leaves a force of 1.3 eV/Å, net of any in the perfect cell, on an atom, so that state might gain up to some tenths of an eV by relaxing.", "HSE06 often makes so wide a gap too narrow, by a few tenths of an eV or, in the widest, by over 2 eV, so levels may lie further from one edge or both than is given, and one just inside the true gap may be missed."], "on_the_method": {"known_error": "Only two deep acceptors' levels were checked, which were 0.06 and 0.13 eV deeper than measured."}}, "run_times": {"this_property": ["Our DFT code, r²SCAN single point (28 atoms, 24 k-points): 18 s on 4 vCPUs (AMD EPYC).", "Our DFT code, HSE06 single point with band energies (28 atoms, 18 k-points, bands at 2 k-points): 4.8 min on 16 vCPUs (Intel Xeon).", "Our DFT code, r²SCAN single point with band energies (28 atoms, 60 k-points, bands at 4 k-points): 39 s on 4 vCPUs (AMD EPYC).", "Our DFT code, r²SCAN DFPT Γ-point phonons, permittivity and Born charges with their ground state (28 atoms, 24 k-points, 96-point k-mesh for the field's response in a reduced basis): 17 min on 16 vCPUs (AMD EPYC).", "pydefect, finite-size charge corrections, 21 runs: 2 to 3 s each on 4 vCPUs, summing to 56 s.", "Its runs, timed or not, include those on the perfect crystal, and the semilocal search for the defect's structures."]}}